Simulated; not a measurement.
{"material": "amorphous La₆₉Hf₁₈Si₁₃ oxide", "nominal_atomic_percent": {"Hf": 6.78, "La": 25.99, "O": 62.34, "Si": 4.9}, "how_its_cells_were_made": "The learned potential PET-MAD-S 1.6 cooled 6 melts of about 100 atoms (starting temperature 3500 to 4000 K) at 79 to 230 K/ps, with its pressure corrected to DFT's, to 45% of their starting temperature, and then to 300 K in a few ps. VASP, in r²SCAN+rVV10 without spin, then relaxed each glass's atoms and volume at 0 K. Springs kept the hot anions from pairing. So fast a quench leaves more disorder than a real glass has, and the composition may really crystallise or unmix.", "cell": "Number 5 of 6. One cell's values scatter about the glass's.", "atoms_in_the_cell": {"Hf": 7, "La": 26, "O": 63, "Si": 5}, "structure": {"method": "A learned potential's quench, last relaxed in r²SCAN+rVV10 by our DFT code.", "cubic_cell_side_angstrom": 11.452, "positions_angstrom": {"Hf": [[3.33, 6.99, 5.74], [9.7, 11.21, 4.26], [8.97, 8.04, 8.71], [8.62, 0.23, 7.16], [2.28, 10.97, 0.8], [8.35, 6.04, 11.31], [4.71, 6.81, 11.24]], "La": [[0.53, 8.65, 3.54], [3.76, 2.68, 1.75], [5.73, 9.71, 6.18], [0.13, 2.04, 6.8], [5.63, 3.44, 10.52], [6.21, 6.03, 7.64], [3.63, 3.32, 5.4], [4.69, 9.4, 2.85], [0.74, 3.13, 11.1], [0.14, 5.77, 6.36], [10.6, 0.08, 9.67], [9.38, 3.92, 8.92], [8.76, 1.96, 1.01], [3.06, 8.69, 8.75], [6.28, 10.2, 9.64], [2.64, 11.22, 5.2], [0.67, 2.09, 3.23], [2.75, 6.0, 2.43], [3.17, 0.94, 8.95], [0.16, 7.57, 11.13], [8.12, 8.8, 1.72], [6.33, 5.55, 3.02], [6.74, 1.7, 4.12], [2.73, 4.99, 8.82], [8.66, 7.93, 5.35], [10.57, 5.23, 2.38]], "O": [[9.62, 9.24, 3.71], [8.68, 6.41, 1.9], [7.43, 5.72, 5.48], [9.16, 7.97, 10.76], [11.08, 8.89, 8.69], [8.16, 10.35, 5.64], [0.94, 1.43, 9.18], [6.71, 8.23, 3.56], [9.54, 1.69, 8.17], [1.69, 1.37, 0.98], [8.24, 3.88, 3.83], [10.44, 5.5, 11.25], [9.76, 6.92, 7.32], [6.4, 10.4, 0.82], [4.56, 10.49, 8.01], [9.87, 5.87, 4.59], [4.68, 7.76, 7.07], [0.39, 4.26, 8.39], [11.23, 8.71, 5.89], [6.63, 6.97, 0.49], [2.24, 9.96, 2.55], [4.73, 2.6, 8.32], [7.07, 3.47, 8.44], [5.5, 0.82, 10.6], [0.7, 6.92, 1.83], [0.96, 3.61, 5.22], [4.68, 5.0, 1.03], [8.07, 6.15, 9.26], [0.28, 0.32, 4.84], [8.49, 10.25, 8.76], [1.64, 10.08, 7.31], [1.62, 6.72, 4.55], [9.14, 1.29, 5.49], [4.35, 6.13, 4.19], [7.34, 8.22, 7.49], [0.44, 10.41, 0.03], [10.55, 3.04, 1.79], [2.57, 1.53, 6.67], [8.41, 0.48, 2.98], [4.97, 5.46, 9.64], [4.19, 0.14, 1.42], [9.35, 11.04, 0.35], [6.25, 1.71, 1.43], [3.12, 3.13, 10.53], [3.97, 7.75, 1.42], [2.58, 6.8, 10.44], [3.58, 8.92, 4.94], [10.63, 10.96, 7.21], [1.74, 3.99, 1.93], [9.47, 4.09, 6.42], [10.1, 2.22, 10.65], [5.17, 11.28, 4.52], [5.11, 8.3, 9.95], [5.99, 2.85, 6.04], [3.91, 5.18, 6.77], [11.0, 11.32, 2.44], [7.83, 4.08, 11.33], [6.73, 0.87, 7.61], [2.01, 6.91, 7.38], [2.87, 1.72, 3.73], [2.97, 10.47, 10.49], [5.16, 3.45, 3.47], [10.55, 8.9, 1.44]], "Si": [[5.65, 0.38, 0.72], [10.66, 10.47, 1.12], [6.16, 2.42, 7.58], [8.72, 4.74, 5.14], [0.09, 9.58, 7.23]]}}, "density": {"method": "The volume that VASP's r²SCAN+rVV10 gave after the learned potential's quench.", "known_error": "It was 4% from the measured density (root mean square) in 45 oxide glasses and dense films.", "g_per_cm3": 6.64}, "thermal_conductivity": {"method": "Calculated by the harmonic theory of Allen and Feldman, in r²SCAN+rVV10 without spin, by our plane-wave PAW DFT code. That relaxed the cell's atoms again at its volume, to 0.003 eV/Å, and found its force constants by perturbation theory, at 500 eV and Γ. They were interpolated to 4×4×4 wavevectors, with the long-ranged forces of the Born charges. A mode's diffusivity sums its couplings to the others by the heat flux, and we gave that sum's delta function a Gaussian's standard deviation of 0.89 meV, which is four spacings of the lower half of the modes. The modes have Bose–Einstein statistics, and the structure is frozen at every temperature. Anharmonicity, the long free paths of sound waves, any electrons' heat and a film's interfaces are left out.", "known_error": "It usually reads low, and it failed its check on films. For about 55 bulk oxide glasses at room temperature, it gave a median 0.8 of the measured value, and 0.65 to 1.1 for eight in ten. About a quarter of those were measured as diffusivities, which we multiplied by our own heat capacities. For 19 oxide and nitride films the median was 0.8 too, but that range was 0.5 to 1.6, and it predicted the changes between one laboratory's films no better than assuming none. In–Zn and In–Ga–Zn oxides read 0.45 to 0.75, and no oxide of Hf or Zr could be checked. Other temperatures are nearly unchecked, and the cold values can be much lower still, as Si₃N₄'s was at 100 K.", "at_300_k_w_per_m_k": 0.739, "along_x_y_and_z_at_300_k_w_per_m_k": [0.742, 0.708, 0.766], "by_temperature_w_per_m_k": {"100 K": 0.42, "150 K": 0.554, "200 K": 0.642, "250 K": 0.7, "300 K": 0.739, "400 K": 0.785, "500 K": 0.809, "600 K": 0.823}}, "dielectric_response": {"method": "Perturbation theory in r²SCAN+rVV10 by our DFT code, on a shifted 2×2×2 mesh, with the ions' part from the harmonic modes at Γ. One soft mode can dominate that part in a cell.", "known_error": "These weren't themselves checked against measurements. In 356 oxide cells both constants were a median 2% above those of a method in VASP, whose static constant erred by about 25% against measured oxides. That one was 1.6 to 1.8 times too high for five of nine films with much La or Zr, and only 0.4 to 0.6 of the four highest measured constants, those of Nb₂O₅, SrTa₂O₆, LaLuO₃ and a bismuth borate.", "electronic_dielectric_constant": 4.15, "static_dielectric_constant": 23.1, "mean_born_charges_e": {"Hf": 4.7, "La": 4.12, "O": -2.48, "Si": 3.22}}, "notes_on_the_results": {"remarks": ["1 of the 6 melts showed Bragg peaks at first, and ended amorphous only when cooled again, faster."]}, "run_times": ["r²SCAN+rVV10 relaxation, perturbation theory with a field and Allen–Feldman sums in our DFT code (101 atoms): 786 s on 16 vCPUs (AMD EPYC)."]}